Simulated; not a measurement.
{"formula": "Ba2FeTaO6", "space_group": "Fm-3m", "property": "quasiparticle band gap", "method": {"name": "G₀W₀ from r²SCAN, without phonons or spin–orbit coupling, but for the values that name the coupling", "program": "VASP 6.6.1", "known_error": "In our tests on 16 magnetic insulators of 3d metals, G₀W₀ from r²SCAN missed the measured gap, mostly an optical one, by 0.35 eV on average and by 1.1 at worst, and was usually too narrow."}, "notes": ["The d orbitals of Fe are filled as in the ground state, but neither r²SCAN nor G₀W₀ has a U.", "Whether the gap is direct is judged in the zone of the magnetic cell, which is twice as large as the crystal's primitive cell and folds its bands.", "Excitations within a partly filled d shell can absorb light far below this gap.", "VASP gives the quasiparticle levels, in the ground state's magnetic order, and our own scripts extrapolate them in k-points and basis and interpolate them between k-points.", "The remaining notes are on the crystal's structure and ground state.", "r²SCAN+U can choose the wrong magnetic order, or give one to a crystal that really has none."], "caution": "Some of these results are doubtful; see the notes after them.", "structure": {"cell": {"a": 8.119}, "sites": [["Ba", "8c", 0.25, 0.25, 0.25], ["Fe", "4a", 0, 0, 0], ["Ta", "4b", 0.5, 0.5, 0.5], ["O", "24e", 0.2538, 0, 0]], "relaxed_in": "r²SCAN+U (U = 2.5 eV on Fe)", "starting_structure": "a calculated one from the Materials Project"}, "values": {"band_gap_eV": 3.45, "gap_type": "direct, or nearly so", "least_direct_gap_eV": 3.45, "numerical_error_eV": 0.17, "band_gap_with_spin_orbit_eV": 3.38, "band_gap_in_r²SCAN_eV": 1.85, "quasiparticle_weight_at_valence_top": 0.75, "quasiparticle_weight_at_conduction_bottom": 0.66}, "ground_state": {"method": "r²SCAN+U", "program": "our DFT code", "energy_above_hull_meV_per_atom": 0, "band_gap_eV": 2.52, "band_gap_with_spin_orbit_eV": 2.45, "magnetic_order": "antiferromagnetic"}, "notes_on_the_results": {"notes": ["Other k-points, in another valley or along a flat band, lie so near an edge in energy that whether the gap is direct is too close to tell.", "By their charge within the atoms' spheres, the states at the top are 63% O p and 20% Fe d, and those at the bottom 75% Fe d. In these runs r²SCAN's own gap is 1.85 eV. The electrons' permittivity ε∞, in the RPA on r²SCAN's orbitals, is 5.6 on the finest mesh. The quasiparticles' weights Z are 0.75 at the top and 0.66 at the bottom.", "Convergence: meshes of 4 and 8 k-points, with the screening and the empty bands cut off at 100 eV, put the two edge states 3.46 eV apart. Extrapolating the mesh changes that by +0.01 eV, and extrapolating the basis by −0.02 eV. These steps are numerical, and only their sum is G₀W₀'s gap. The basis's effect was found on a coarse mesh, in the chemical cell with parallel spins, with cutoffs of up to 400 eV, and carried to these states by a fit on their orbitals. The gap's numerical error is about ±0.17 eV, mostly from the basis.", "With spin–orbit coupling and the spins along c, the gap is 3.38 eV. The shifts are those of like states in PBEsol+U, at the edges' k-points and others near them in energy. They are found in a fixed potential, so any reordering of the d orbitals is left out. Self-consistent r²SCAN+U was tried first, but didn't finish, or didn't reach this state or find its like levels."]}, "run_times": {"this_property": ["VASP, G₀W₀@r²SCAN quasiparticle energies with ground states in r²SCAN+U and r²SCAN, 4 runs (spin-polarised): from 2.2 min (10 atoms, 4 k-points, 352 bands, 100 eV screening cutoff) to 19 min (20 atoms, 2×2×2 k-mesh, 688 bands, 100 eV screening cutoff) on 16 vCPUs, summing to 42 min.", "VASP, G₀W₀@r²SCAN quasiparticle energies with ground states in r²SCAN+U and r²SCAN (10 atoms, 4 k-points, 2,464 bands, 400 eV screening cutoff, spin-polarised): 35 min on 32 vCPUs (Intel Xeon).", "VASP, r²SCAN+U band energies with and without spin–orbit coupling, including ground states in r²SCAN+U and r²SCAN, with its SCF unconverged (20 atoms, 4 k-points, spin-polarised): 39 min on 16 vCPUs (AMD EPYC).", "VASP, PBEsol+U band energies with and without spin–orbit coupling, including ground states in r²SCAN+U, r²SCAN and PBEsol+U (20 atoms, 4 k-points, spin-polarised): 4.8 min on 16 vCPUs (AMD EPYC).", "Together these used 41 vCPU-hours."]}}